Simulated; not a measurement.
{"formula": "KMgF3", "space_group": "Pm-3m", "property": "a first look at the mean thermal expansion and, from orthorhombic up, each axis's", "method": {"name": "quasi-harmonic phonons in a learned potential, starting from the crystal as relaxed in r²SCAN", "program": "the learned potential PET-MAD", "settings": {"potential": "PET-MAD"}, "run_in": "PET-MAD", "by_quantity": ["bulk modulus: PET-MAD, Reuss's bound at 300 K, on a structure that the potential relaxed and DFT didn't", "Grüneisen parameter, linear thermal expansion: PET-MAD, quasi-harmonic to first order, on a structure that the potential relaxed and DFT didn't, at 300 K", "heat capacity: PET-MAD, quasi-harmonic to first order, at constant pressure, on a structure that the potential relaxed and DFT didn't, at 300 K", "mean linear thermal expansion: PET-MAD, quasi-harmonic to first order, on a structure that the potential relaxed and DFT didn't"], "in_general": "The potential, not DFT, relaxes the crystal, whose phonons are calculated with it pulled and pushed. Grüneisen's relation gives the expansion, at the volume of 0 K. A potential's phonons can change erratically with strain. Which axis expands most is often wrong. The potential gives the forces and stresses. Our own scripts relax the crystal and take its compliance and force constants by finite differences, phonopy interpolates those, and the scripts sum over the modes.", "caveats": ["This first-order formula was chosen here over the full quasi-harmonic one because it matched measured expansions better, and this crystal may have been among those compared."]}, "values": {"mean_linear_thermal_expansion_at_300_K_by_a_learned_potential_in_10⁻⁶/K": 17.0, "mean_linear_thermal_expansion_from_300_to_1000_K_by_a_learned_potential_in_10⁻⁶/K": 19.1, "mean_Grüneisen_parameter_at_300_K_by_a_learned_potential": 1.41, "thermal_pressure_coefficient_at_300_K_by_a_learned_potential_in_MPa/K": 3.96, "Reuss_bulk_modulus_at_300_K_by_a_learned_potential_in_GPa": "74.4 (and 81.2 at 0 K without vibrations)", "heat_capacity_at_constant_pressure_at_300_K_by_a_learned_potential_in_J/(K·mol_of_atoms)": 21.9, "thermal_expansion_along_a_at_300_K_by_a_learned_potential_in_10⁻⁶/K": 17.0, "thermal_expansion_along_b_at_300_K_by_a_learned_potential_in_10⁻⁶/K": 17.0, "thermal_expansion_along_c_at_300_K_by_a_learned_potential_in_10⁻⁶/K": 17.0}, "structure": {"cell": {"a": 3.981}, "sites": [["K", "1a", 0, 0, 0], ["Mg", "1b", 0.5, 0.5, 0.5], ["F", "3c", 0, 0.5, 0.5]], "relaxed_in": "r²SCAN", "starting_structure": "a measured one from the Crystallography Open Database"}, "notes_on_the_results": {"notes": ["Thermal expansion, quasi-harmonic to first order, in the learned potential PET-MAD, which learned r²SCAN. The potential itself relaxed the crystal, to 12.56 Å³ per atom, and every value here is for that structure, which DFT didn't relax. The phonons are on a dense mesh, with the crystal pulled and pushed a little. It leaves out electrons, spins, defects, melting and other changes of phase, and any anharmonicity beyond the modes' shift with strain.", "At 300 K the mean linear coefficient is 17.0 × 10⁻⁶/K. The mean coefficient is 8.2 at 100 K, 14.4 at 200 K, 18.3 at 400 K, 18.9 at 500 K, 19.5 at 700 K and 19.8 at 1000 K, and averages 19.1 from 300 to 1000 K. The modes and the stiffness are kept as at 0 K, so a real crystal's coefficient usually rises further when hot.", "At 300 K the coefficient is the mean Grüneisen parameter, 1.41, times the heat capacity, 2.80 J/(K cm³), over three times the bulk modulus, 77.3 GPa by Reuss's bound, all at the volume that zero-point motion gives at 0 K. The first two multiply to the thermal pressure coefficient, by which the pressure rises at fixed volume: 3.96 MPa/K.", "The lowest third of the modes, at 138 cm⁻¹ on average and with 54% of their kinetic energy on K, have a Grüneisen parameter of 1.61, and add 7.2 × 10⁻⁶/K to the mean coefficient. For the middle third (236 cm⁻¹, 81% on F) those are 1.00 and 4.2, and for the highest (424 cm⁻¹, 59% on F) 1.67 and 5.6.", "Zero-point motion changes the static crystal's volume by +1.19%, and warming to 300 K by a further +0.93%. That takes the bulk modulus from the static crystal's 81.2 GPa to 74.4. The heat capacity at 300 K is 21.4 J/(K·mol of atoms) at constant volume, and 21.9 at constant pressure."]}, "run_times": {"this_calculation": ["The learned potential PET-MAD, relaxation (5 atoms): 13 s on 4 vCPUs (Intel Xeon).", "The learned potential PET-MAD, relaxation, and quasi-harmonic phonons in supercells (5-atom unit cell): 52 s on 4 vCPUs (Intel Xeon).", "Together these used 4.3 vCPU-minutes."]}}